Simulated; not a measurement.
{"formula": "BaSn3O4", "space_group": "P-62c", "property": "Seebeck coefficient against doping and temperature", "of": {"carriers": "electrons"}, "method": {"name": "Boltzmann equation at a constant relaxation time, on r²SCAN's bands with spin–orbit coupling", "program": "The DFT code and BoltzTraP2 26.3.1"}, "notes": ["BoltzTraP2 interpolated the bands from 64 k-points that symmetry leaves distinct, and misses further points near the edges by about 2 meV.", "Each mass is that of one parabolic band with as many electrons and the same conductivity or Seebeck coefficient.", "The values without an axis are for grains of all orientations side by side.", "While one sign of carrier conducts, the coefficient depends on how the relaxation time changes with energy, and not on its length. The second set of values has scattering in proportion to the density of states, which in doped crystals missed measurements by more, nearly always falling short, and sometimes had the wrong sign.", "Doping only moves the Fermi level in the static crystal's bands, which is crude at 10²¹ per cm³. Phonon drag and polarons are left out, and whether the crystal can be so doped or so heated isn't calculated.", "The remaining notes are on the crystal's structure and ground state.", "The gap in r²SCAN is typically 20 to 30% too narrow, by our tests."], "caution": "Some of these results are doubtful; see the notes after them.", "values": {"net_doping_per_cm3": [1e+18, 1e+19, 1e+20, 1e+21], "seebeck_coefficient_microvolt_per_K": {"300 K": [-434, -245, -115, -67], "600 K": [-598, -404, -236, -114], "900 K": [-694, -497, -309, -148]}, "seebeck_coefficient_with_scattering_by_density_of_states_microvolt_per_K": {"300 K": [-365, -177, -30, -25], "600 K": [-475, -279, -103, -33], "900 K": [-559, -362, -175, -68]}, "seebeck_coefficient_by_axis_microvolt_per_K": {"a": {"300 K": [-427, -235, -85, -31], "600 K": [-544, -348, -172, -60], "900 K": [-622, -425, -236, -86]}, "c": {"300 K": [-468, -283, -199, -83], "600 K": [-697, -501, -319, -137], "900 K": [-760, -562, -365, -172]}}, "conductivity_over_relaxation_time_1e18_per_ohm_m_s": {"300 K": [0.043, 0.42, 3.5, 24], "600 K": [0.032, 0.32, 2.9, 21], "900 K": [0.025, 0.25, 2.4, 20]}, "conductivity_over_relaxation_time_by_axis_1e18_per_ohm_m_s": {"a": {"300 K": [0.053, 0.51, 3.8, 11], "600 K": [0.031, 0.3, 2.4, 9.6], "900 K": [0.018, 0.18, 1.6, 8.2]}, "c": {"300 K": [0.025, 0.25, 2.7, 49], "600 K": [0.034, 0.35, 3.8, 45], "900 K": [0.04, 0.4, 4.1, 43]}}, "fermi_level_above_the_conduction_band_bottom_eV": {"300 K": [-0.06, 0.0, 0.1, 0.24], "600 K": [-0.21, -0.09, 0.05, 0.23], "900 K": [-0.39, -0.21, -0.03, 0.2]}, "conductivity_mass_in_electron_masses": {"300 K": [0.65, 0.67, 0.81, 1.2], "600 K": [0.88, 0.89, 0.98, 1.3], "900 K": [1.1, 1.1, 1.2, 1.4]}, "seebeck_mass_in_electron_masses": {"300 K": [0.63, 0.65, 0.92, 2.3], "600 K": [1.1, 1.2, 1.4, 2.1], "900 K": [1.6, 1.6, 1.7, 2.0]}, "highest_power_factor_over_relaxation_time_1e10_W_per_m_K2_s": {"300 K": 13, "600 K": 29, "900 K": 44}, "doping_at_that_power_factor_per_cm3": {"300 K": 6e+20, "600 K": 7e+20, "900 K": 9e+20}, "seebeck_coefficient_at_that_power_factor_microvolt_per_K": {"300 K": -94, "600 K": -132, "900 K": -154}, "with_a_coefficient_of_at_least_100_microvolt_per_K": {"highest_power_factor_over_relaxation_time_1e10_W_per_m_K2_s": {"300 K": 13}, "doping_at_that_power_factor_per_cm3": {"300 K": 5e+20}, "seebeck_coefficient_at_that_power_factor_microvolt_per_K": {"300 K": -101}}, "gap_of_these_bands_eV": 2.17}, "structure": {"cell": {"a": 7.706, "c": 6.069}, "sites": [["Ba", "2c", "1/3", "2/3", 0.25], ["Sn", "6h", 0.3464, 0.162, 0.25], ["O", "2d", "2/3", "1/3", 0.25], ["O", "6g", 0.3832, 0, 0]], "relaxed_in": "r²SCAN", "starting_structure": "a calculated one, made by putting other elements into a structure from the Materials Project or the Crystallography Open Database and relaxing it with the learned potential PET-OMat"}, "ground_state": {"method": "r²SCAN", "program": "dft", "energy_above_hull_meV_per_atom": 33, "magnetic_order": "none"}, "notes_on_the_results": {"notes": ["The bands have a gap of 2.17 eV, against a gap of 2.18 eV without spin–orbit coupling.", "Within 0.3 eV of their bottom, the conduction bands have minima at Γ (one valley) and at Γ (one valley, 0.17 eV higher).", "The highest power factor is sought among the dopings of 10¹⁷ to 10²¹ per cm³ that give the coefficient the carriers' own sign, and leave the Fermi level within 0.5 eV of the gap. At 300 K its coefficient is under 100 μV/K in size, so the carriers' own conduction of heat would leave a poor thermoelectric."], "on_the_method": {"known_error": "In our only tests with gaps over 1 eV in r²SCAN, on three oxides and TiCoSb, whose gaps reach 2.2 eV, it fell short of all 14 measured coefficients, typically by a third."}}, "run_times": {"this_property": ["r²SCAN+SOC single point with band energies, 3 runs (16 atoms, 36 k-points): from 31 s (bands at 18 k-points) to 57 s (bands at 50 k-points) on 16 vCPUs (AMD EPYC), summing to 2.0 min.", "BoltzTraP2, band interpolation and Boltzmann transport (16 atoms, 20 bands, 64 irreducible k-points): 5 s on 4 vCPUs (AMD EPYC).", "BoltzTraP2, band interpolation and search for valleys (16 atoms, 20 bands, 64 irreducible k-points): 3 s on 4 vCPUs (AMD EPYC).", "Together these used 33 vCPU-minutes."]}}